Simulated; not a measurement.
{"formula": "Ba3In4O9", "space_group": "R32", "property": "Seebeck coefficient against doping and temperature", "of": {"carriers": "electrons"}, "method": {"name": "Boltzmann equation at a constant relaxation time, on r²SCAN's bands with spin–orbit coupling", "program": "The DFT code and BoltzTraP2 26.3.1", "known_error": "In our only tests with gaps over 1 eV in r²SCAN, on three oxides and TiCoSb, whose gaps reach 2.2 eV, it fell short of all 14 measured coefficients, typically by a third. Our checks add no k-points between the lines that a note describes, so a value can occasionally be off by several times what they show, above all where many bands cross near an edge, as in a supercell."}, "notes": ["Each mass is that of one parabolic band with as many electrons and the same conductivity or Seebeck coefficient.", "The values without an axis are for grains of all orientations side by side.", "While one sign of carrier conducts, the coefficient depends on how the relaxation time changes with energy, and not on its length. The second set of values has scattering in proportion to the density of states, which in doped crystals missed measurements by more, nearly always falling short, and sometimes had the wrong sign.", "The highest power factor is sought among the dopings of 10¹⁷ to 10²¹ per cm³ that give the coefficient the carriers' own sign, and leave the Fermi level within 0.5 eV of the gap.", "Doping only moves the Fermi level in the static crystal's bands, which is crude at 10²¹ per cm³. Phonon drag and polarons are left out, and whether the crystal can be so doped or so heated isn't calculated.", "The remaining notes are on the crystal's structure and ground state.", "The gap of an oxide of Zn, Cd, In or tetravalent Sn in r²SCAN is often half the real one."], "caution": "Some of these results are doubtful; see the notes after them.", "values": {"net_doping_per_cm3": [1e+18, 1e+19, 1e+20, 1e+21], "seebeck_coefficient_microvolt_per_K": {"300 K": [-330, -149, -40, null], "600 K": [-420, -228, -79, null], "900 K": [-474, -279, -112, null]}, "seebeck_coefficient_with_scattering_by_density_of_states_microvolt_per_K": {"300 K": [-284, -111, -22, null], "600 K": [-371, -182, -46, null], "900 K": [-422, -229, -70, null]}, "seebeck_coefficient_by_axis_microvolt_per_K": {"a": {"300 K": [-330, -149, -41, null], "600 K": [-420, -228, -79, null], "900 K": [-474, -280, -113, null]}, "c": {"300 K": [-329, -148, -40, null], "600 K": [-420, -228, -78, null], "900 K": [-474, -279, -111, null]}}, "conductivity_over_relaxation_time_1e18_per_ohm_m_s": {"300 K": [0.099, 0.97, 8.7, null], "600 K": [0.095, 0.94, 8.5, null], "900 K": [0.091, 0.9, 8.3, null]}, "conductivity_over_relaxation_time_by_axis_1e18_per_ohm_m_s": {"a": {"300 K": [0.094, 0.93, 8.3, null], "600 K": [0.091, 0.9, 8.2, null], "900 K": [0.087, 0.86, 8.0, null]}, "c": {"300 K": [0.11, 1.1, 9.5, null], "600 K": [0.1, 1.0, 9.3, null], "900 K": [0.099, 0.98, 9.1, null]}}, "fermi_level_above_the_conduction_band_bottom_eV": {"300 K": [-0.03, 0.05, 0.26, null], "600 K": [-0.12, 0.01, 0.25, null], "900 K": [-0.23, -0.04, 0.23, null]}, "conductivity_mass_in_electron_masses": {"300 K": [0.28, 0.29, 0.32, null], "600 K": [0.3, 0.3, 0.33, null], "900 K": [0.31, 0.31, 0.34, null]}, "seebeck_mass_in_electron_masses": {"300 K": [0.28, 0.28, 0.29, null], "600 K": [0.28, 0.28, 0.29, null], "900 K": [0.29, 0.29, 0.3, null]}, "highest_power_factor_over_relaxation_time_1e10_W_per_m_K2_s": {"300 K": 2.2, "600 K": 6.0, "900 K": 11}, "doping_at_that_power_factor_per_cm3": {"300 K": 1e+19, "600 K": 4e+19, "900 K": 7e+19}, "seebeck_coefficient_at_that_power_factor_microvolt_per_K": {"300 K": -131, "600 K": -133, "900 K": -135}, "gap_of_these_bands_eV": 2.26}, "structure": {"cell": {"a": 5.91, "c": 24.476}, "sites": [["Ba", "3a", 0, 0, 0], ["Ba", "6c", 0, 0, 0.4196], ["In", "6c", 0, 0, 0.1593], ["In", "6c", 0, 0, 0.2822], ["O", "9d", 0.4595, 0, 0], ["O", "18f", 0.0129, 0.5396, 0.4434]], "relaxed_in": "r²SCAN", "starting_structure": "a calculated one, made by putting other elements into a structure from the Materials Project or the Crystallography Open Database and relaxing it with the learned potential PET-OMat"}, "ground_state": {"method": "r²SCAN", "program": "dft", "energy_above_hull_meV_per_atom": 18, "magnetic_order": "none"}, "notes_on_the_results": {"notes": ["The bands have a gap of 2.26 eV, against a gap of 2.26 eV without spin–orbit coupling.", "Within 0.3 eV of their bottom, the conduction bands have minima at Γ (one valley).", "The sums count the calculated bands' states within 1.2 eV of the band edges, with BoltzTraP2's limit on the Fermi function's argument (fd._FD_XMAX) set to 60. For the second set, our script finds the mean squared velocity at each energy in bins of 0.005 meV, on up to eight randomly shifted k-meshes.", "BoltzTraP2 interpolated the bands from 360 k-points that symmetry leaves distinct, and misses further points near the edges by about 1 meV. The crystal's lattice planes lie up to 8.2 Å apart, so each k-point near a band edge was put on a line of 16 across the zone, at right angles to those planes. As a check, the sums were repeated with lines of half as many, and with a Fourier series that is smoother from one line to the next, each time with other random shifts. That changes the given tables of Seebeck coefficients and conductivities by 1% or less, with a coefficient's size taken as at least 86 μV/K and at most 500.", "A null Seebeck coefficient at one doping is where the Fermi level would lie over 0.5 eV beyond the gap, which wasn't calculated."]}, "run_times": {"this_property": ["r²SCAN+SOC single point with band energies, 4 runs (16 atoms, 49 k-points): from 27 s (bands at 28 k-points) to 2.3 min (bands at 222 k-points) on 16 vCPUs, summing to 4.7 min.", "BoltzTraP2, band interpolation and Boltzmann transport, 3 runs (16 atoms, 28 bands): from 27 s (224 irreducible k-points) to 40 s (360 irreducible k-points) on 4 vCPUs (AMD EPYC), summing to 95 s.", "BoltzTraP2, band interpolation and search for valleys (16 atoms, 28 bands, 144 irreducible k-points): 4 s on 4 vCPUs (AMD EPYC).", "Together these used 81 vCPU-minutes."]}}